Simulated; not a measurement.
{"formula": "ScMnGe", "space_group": "P4/nmm", "property": "magnetic ground state among collinear orders", "method": {"name": "r²SCAN", "program": "dft", "known_error": "On metals of V to Ni other than oxides and halides in our tests, it told rightly whether a magnet has a net moment or is an antiferromagnet in 82 of 96, made strong magnets' net moments 14% too large on average, and gave moments to 13 of 22 that have no magnetic order. Its competing phases and elements may have used any of our builds. Put on one zero, their energies agreed within 0.13 meV per atom in nine of ten, but about one magnetic run in fifty ended in another state."}, "notes": ["The moments are spins alone, and a site's is that within a sphere whose radius is about 0.4 of its atom's shortest bond.", "Plain r²SCAN's moments in the antiferromagnetic metals that we tested were about right where the measured ones are large, but 1 to 2 μB too high where those are about 2 μB or less. Plain r²SCAN also gives moments, small or large, to many metals that have no magnetic order.", "r²SCAN's large moments on Mn made several metals' volumes over 5% too large in our tests."], "caution": "Some of these results are doubtful; see the notes after them.", "structure": {"origin_choice": 2, "cell": {"a": 3.895, "c": 6.901}, "sites": [["Sc", "2c", 0.25, 0.25, 0.339], ["Mn", "2a", 0.75, 0.25, 0], ["Ge", "2c", 0.25, 0.25, 0.749]], "relaxed_in": "r²SCAN", "starting_structure": "a calculated one from the Alexandria database"}, "values": {"magnetic_order": "antiferromagnetic", "kind_of_order_is_decided_in_this_method": true, "net_moment_μB_per_formula_unit": 0.0, "site_moments_μB": {"Sc": [0.12, -0.12], "Mn": [3.49, -3.49]}, "list_of_orders": [{"order": "spins opposed in none of the Mn–Mn pairs at 2.77 Å and all at 7.01 Å", "energy_meV_per_magnetic_atom": -16.8}, {"order": "parallel spins", "energy_meV_per_magnetic_atom": 0}, {"order": "the ground state's order (spins opposed in half of the Mn–Mn pairs at 2.77 Å and all at 7.01 Å)", "energy_meV_per_magnetic_atom": 3.1}, {"order": "spins opposed in half of the Mn–Mn pairs at 2.77 Å and none at 7.01 Å", "energy_meV_per_magnetic_atom": 15.4}, {"order": "spins opposed in all of the Mn–Mn pairs at 2.77 Å and none at 7.01 Å", "energy_meV_per_magnetic_atom": 18.8}]}, "ground_state": {"method": "r²SCAN", "program": "dft", "energy_above_hull_meV_per_atom": 25}, "notes_on_the_results": {"notes": ["By their coarse meshes of k-points, the list's energies can be several meV off.", "The crystal lies 25 meV per atom above another structure of this formula, one built by analogy with a form of ScNiGe, in space group Pnma.", "Another structure of this formula, one from the Materials Project in space group P-62m, lies 21 meV per atom below the crystal.", "Spins are opposed in half of the Mn–Mn pairs at 2.75 Å and in half at 3.89 Å. The spins form (101) layers 1.7 Å apart, two up and two down.", "This is the lowest state found from nine collinear starts. The list's distances and energies, per Mn, are from rougher runs with fewer k-points, on the structure relaxed from parallel spins. With the two compared states relaxed and with the full k-points, this state lies 24 meV per Mn below parallel spins. The order that is lowest in the list ends 4.7 meV per Mn above this one. The list leaves out further states, from +27 up.", "In its magnetic order, a distortion strains the crystal by up to 0.7% and shifts atoms by up to 0.03 Å, which is averaged out in the structure that is given."]}}